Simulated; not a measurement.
{"material": "amorphous Si₈₅B₈Zr₇ oxynitride with 37% N", "family": "silicate glasses and oxynitrides", "design": {"base": "Si", "second": "B", "second_percent": 8, "third": "Zr", "third_percent": 7, "fourth": null, "fourth_percent": 0, "nitrogen": 37}, "nominal_atomic_percent": {"B": 3.01, "N": 23.06, "O": 39.26, "Si": 32.03, "Zr": 2.64}, "method": "The learned potential PET-MAD-S 1.6 cooled 6 melts of about 100 atoms (starting temperature 4100 to 4400 K) at 110 to 120 K/ps, with its pressure corrected to DFT's, to 45% of their starting temperature, and then to 300 K in a few ps. r²SCAN+rVV10 then relaxed each glass's atoms and volume at 0 K. Springs kept the hot anions from pairing. So fast a quench leaves more disorder than a real glass has, and the composition may really crystallise or unmix. VASP then calculated the cells in r²SCAN+rVV10 at one k-point, without spin. A cell counts as relaxed if no force is over 0.15 eV/Å. A learned potential proposes how the ions follow a strain or a field, and directions in which it slides are pinned. That can leave one cell's modulus a fifth too high. The moduli are Voigt's averages, an upper bound. Neighbours are counted within 1.32 times the cation's usual distance to its three nearest anions, and their means are over the cations. The mean bond length averages each kind of bond's median. The formation energy is from the elements' crystals and molecules, whose runs had their own cutoff and k-meshes, with no correction. The electrons' responses are plain r²SCAN's. The spectrum is of independent electrons on a finer mesh, with the empty bands raised by HSE06's shift. Tauc's line is fitted where α is 30,000 to 200,000 per cm, and no gap is given where it ends well below the cells' lowest transitions. The index is at 633 nm, from ε∞ in a finite field, with that spectrum's dispersion.", "check_against_measurements": {"summary": "Against measurements on dense films and bulk glasses of oxides and oxynitrides, this method's mean error, and its root-mean-square error in a change, were: density 1% low and 5% (45 cases); Young's modulus 18% low and 21% (29 cases); index 1% high and 3% (34 cases); dielectric constant κ 3% low and 37% (76 cases); Tauc gap 13% low and 23% (31 cases, and 1 with no value). Over amorphous materials of all sorts, they were 1% high and 2% for 50 bond lengths, and 1% high and 13% for 53 coordination numbers. No formation energy or thermal conductivity was compared.", "properties": {"density": {"bar": "met", "least_change_taken_as_resolved": "12%"}, "Young's modulus": {"bar": "missed, with an error in a change of 21% (23% among films), against a bar of 11% and 64% for predicting no change", "least_change_taken_as_resolved": "26%"}, "refractive index": {"bar": "missed, with an error in a change of 4.1% among films, against a bar of 3.5% and 19% for predicting no change", "least_change_taken_as_resolved": "7%"}, "dielectric constant κ": {"bar": "missed, with an error in a change of 37% (45% among films), against a bar of 15% and 90% for predicting no change", "least_change_taken_as_resolved": "57%"}, "Tauc gap": {"bar": "missed, with an error in a change of 23%, against a bar of 9% and 39% for predicting no change", "least_change_taken_as_resolved": "26%"}, "mean bond length": {"bar": "missed, with an error in a change of 2.7% among films, against a bar of 2% and 22% for predicting no change", "least_change_taken_as_resolved": "4%"}, "mean coordination number": {"bar": "missed, with an error in a change of 13% (15% among films), against a bar of 10% and 69% for predicting no change", "least_change_taken_as_resolved": "17%"}}}, "caution": "Some of these results are doubtful; see the notes after them.", "density_g_per_cm3": {"mean": 2.711, "standard_error": 0.07, "cells": 6}, "youngs_modulus_gpa": {"mean": 109.765, "standard_error": 5.826, "cells": 6}, "refractive_index": {"mean": 1.719, "standard_error": 0.028, "cells": 4}, "static_dielectric_constant": {"mean": 5.998, "standard_error": 0.404, "cells": 4}, "tauc_gap_ev": {"mean": 3.754, "standard_error": 0.132, "cells": 4}, "mean_coordination": {"mean": 3.991, "standard_error": 0.015, "cells": 6}, "mean_bond_length_angstrom": {"mean": 1.7, "standard_error": 0.005, "cells": 6}, "formation_energy_ev_per_atom": {"mean": -2.176, "standard_error": 0.014, "cells": 6}, "reuss_lower_bound_on_youngs_modulus_gpa": 91.448, "neighbours": {"B": {"N": {"number": 1.944, "median_distance_angstrom": 1.455}, "O": {"number": 0.889, "median_distance_angstrom": 1.362}}, "N": {"B": {"number": 0.254, "median_distance_angstrom": 1.455}, "Si": {"number": 2.399, "median_distance_angstrom": 1.728}, "Zr": {"number": 0.261, "median_distance_angstrom": 2.166}}, "O": {"B": {"number": 0.068, "median_distance_angstrom": 1.362}, "Si": {"number": 1.847, "median_distance_angstrom": 1.63}, "Zr": {"number": 0.203, "median_distance_angstrom": 2.081}}, "Si": {"N": {"number": 1.724, "median_distance_angstrom": 1.728}, "O": {"number": 2.271, "median_distance_angstrom": 1.63}}, "Zr": {"N": {"number": 2.25, "median_distance_angstrom": 2.166}, "O": {"number": 3.0, "median_distance_angstrom": 2.081}}}, "spectrum": {"note": "Near and below the gap it includes the defect states that so fast a quench leaves.", "photon_energy_ev": [2.8, 3.3, 3.8, 4.3, 4.8, 5.3, 5.8, 6.3, 6.8], "epsilon_2": [0.001, 0.004, 0.021, 0.037, 0.127, 0.335, 0.609, 0.615, 0.767]}, "notes_on_the_results": {"known_limit": "Over the 6 cells of amorphous Si₈₅B₈Zr₇ oxynitride with 37% N, 3 of the 18 B atoms have only two neighbours. The learned potential's fast quench often leaves such atoms, so boron's coordination here, and the properties that depend on it, needn't be a real glass's.", "remarks": ["HSE06's highest filled and lowest empty levels at Γ, which may be a defect's, lie 3.30, 2.24, 4.35, 3.52 eV apart in the cells. It puts the six levels on each side of the gap 1.01 eV further apart, on average, than r²SCAN does.", "Tauc's line is fitted to the cells' mean r²SCAN spectrum of independent electrons, raised by that much, where α is 30,000 to 200,000 cm⁻¹. α first reaches 10,000 cm⁻¹ at 4.60 eV and 100,000 cm⁻¹ at 6.10 eV.", "The cells' own indices are 1.688, 1.654, 1.757, 1.772, and those cells' mean density is 2.706 g/cm³."]}, "run_times": ["melt and quench on the learned potential PET-MAD-S 1.6 (with VASP's single points, to correct its pressure), 6 runs (98 to 101 atoms): 6,243 to 6,964 s each on 4 vCPUs (AMD EPYC).", "r²SCAN+rVV10 relaxation in VASP, 6 runs (98 to 101 atoms): 185 to 614 s each on 16 vCPUs (AMD EPYC, Intel Xeon).", "r²SCAN response to a field in VASP, 4 runs (98 to 101 atoms): 1,007 to 1,824 s each on 16 vCPUs (AMD EPYC, Intel Xeon).", "r²SCAN+rVV10 force constants in VASP, 4 runs (98 to 101 atoms): 478 to 560 s each on 16 vCPUs (AMD EPYC, Intel Xeon).", "r²SCAN+rVV10 elastic constants in VASP, 6 runs (98 to 101 atoms): 780 to 989 s each on 16 vCPUs (AMD EPYC, Intel Xeon).", "HSE06 levels in VASP, 4 runs (98 to 101 atoms): 125 to 198 s each on 16 vCPUs (AMD EPYC).", "r²SCAN optical spectrum in VASP, 4 runs (98 to 101 atoms): 435 to 600 s each on 16 vCPUs (AMD EPYC, Intel Xeon).", "r²SCAN response to a field in VASP (again, by damped steps, as the Born charges had missed their sum rule) (98 atoms): 3,623 s on 16 vCPUs (AMD EPYC)."]}